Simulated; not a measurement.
{"formula": "SrCaRu2O8", "space_group": "P-3m1", "property": "phonon spectrum", "method": {"name": "harmonic phonons by finite displacements in r²SCAN", "program": "Our DFT code for the forces and phonopy 4.13 for the interpolation, with our own scripts for the force constants and sums", "known_error": "In our tests of r²SCAN, 11 of 136 crystals with a measured structure had an imaginary mode, and in 7 crystals whose lowest mode was at 20i to 73i cm⁻¹, VASP's lay within 9 cm⁻¹ of it."}, "notes": ["The force constants are from frozen waves at 6 distinct wavevectors, on a superlattice that is at least 11 Å across.", "Its magnetic state has less symmetry than its space group, as has any distortion that comes with it, which can split modes, and where it makes two kinds of one named point, the softer is listed.", "The LO–TO splitting is from Born charges and ε∞ found by perturbation theory in our DFT code with PBEsol+U, on the crystal as relaxed in PBEsol+U, with a U of 3.5 eV on Ru, so the longitudinal modes and the highest frequency are less sure than the rest.", "The zone's boundary is listed only where a wave doubles the cell.", "The dispersion's lines are in the reciprocal axes of the conventional cell, and run from Γ up to the wave that doubles the primitive cell. A point with * is interpolated, which is least sure for the lowest branches, and can make a real mode imaginary. At ζ = 0 the longitudinal modes have their shift for that direction. The moments make some equivalent directions unlike. Each line is only one of those, and its indices don't say which.", "A negative frequency is an imaginary one.", "The remaining notes are on the crystal's structure and ground state.", "r²SCAN can choose the wrong magnetic order, or give one to a crystal that really has none."], "caution": "Some of these results are doubtful; see the notes after them.", "structure": {"cell": {"a": 5.808, "c": 7.255}, "sites": [["Sr", "1a", 0, 0, 0], ["Ca", "1b", 0, 0, 0.5], ["Ru", "2d", "1/3", "2/3", 0.2065], ["O", "2d", "1/3", "2/3", 0.9658], ["O", "6i", 0.1643, 0.8357, 0.2762]], "relaxed_in": "r²SCAN", "starting_structure": "a calculated one from the Alexandria database"}, "values": {"has_imaginary_modes": true, "most_imaginary_frequency_cm-1": -79, "most_imaginary_at": "Γ", "highest_frequency_cm-1": 889, "optical_frequencies_at_gamma_cm-1": [-79, -78, 79, 85, 99, 99, 115, 117, 117, 139, 146, 147, 171, 171, 244, 245, 252, 257, 258, 284, 284, 287, 288, 302, 324, 772, 772, 775, 776, 819, 829, 881, 889], "frequencies_at_zone_boundary_cm-1": {"A": [-78, -77, 50, 50, 61, 61, 76, 82, 88, 95, 129, 129, 143, 143, 148, 189, 189, 232, 232, 245, 253, 254, 286, 287, 290, 290, 320, 391, 773, 773, 775, 776, 828, 858, 884, 887], "L": [-64, 26, 43, 49, 73, 86, 98, 100, 110, 136, 137, 149, 151, 157, 160, 171, 206, 234, 235, 242, 242, 260, 266, 279, 284, 284, 288, 344, 774, 777, 807, 809, 830, 867, 874, 876], "M": [-61, -34, 36, 39, 57, 96, 96, 104, 111, 122, 137, 147, 160, 160, 161, 187, 190, 215, 245, 247, 249, 262, 269, 270, 285, 296, 311, 328, 775, 775, 800, 809, 825, 871, 871, 889]}, "dispersion_cm-1": {"(ζ, 0, 0)": {"ζ = 0": [-78, -59, 0, 0, 0, 79, 85, 99, 99, 115, 117, 117, 139, 147, 147, 171, 242, 244, 246, 251, 257, 258, 283, 284, 287, 288, 302, 324, 772, 775, 776, 819, 829, 856, 881, 889], "ζ = 1/4*": [-71, -35, 22, 24, 66, 84, 96, 99, 113, 117, 118, 120, 144, 154, 156, 178, 216, 232, 248, 249, 254, 263, 276, 277, 279, 292, 308, 328, 774, 776, 787, 818, 822, 864, 878, 889], "ζ = 1/2": [-61, -35, 36, 39, 58, 96, 97, 104, 112, 121, 139, 147, 160, 161, 161, 187, 190, 215, 245, 247, 248, 263, 267, 269, 284, 295, 311, 328, 775, 776, 799, 809, 824, 872, 874, 889]}, "(ζ, ζ, 0)": {"ζ = 0": [-79, -59, 0, 0, 0, 79, 85, 99, 99, 115, 117, 117, 139, 146, 147, 171, 242, 244, 246, 252, 257, 258, 283, 284, 287, 288, 302, 324, 772, 775, 776, 819, 829, 856, 881, 889], "ζ = 1/3*": [-57, -56, 21, 88, 88, 92, 98, 98, 112, 138, 139, 144, 149, 167, 167, 189, 189, 190, 236, 247, 258, 258, 274, 276, 285, 287, 311, 329, 777, 777, 810, 810, 816, 871, 872, 888], "ζ = 1/2": [-61, -35, 36, 39, 58, 96, 97, 104, 112, 121, 139, 147, 160, 161, 161, 187, 190, 215, 245, 247, 248, 263, 267, 269, 284, 295, 311, 328, 775, 776, 799, 809, 824, 872, 874, 889]}, "(0, 0, ζ)": {"ζ = 0": [-79, -78, 0, 0, 0, 79, 85, 99, 99, 115, 117, 117, 141, 146, 147, 171, 171, 244, 245, 257, 258, 260, 283, 284, 287, 288, 324, 382, 772, 772, 775, 776, 829, 853, 883, 889], "ζ = 1/4*": [-78, -77, 23, 24, 51, 77, 85, 85, 87, 108, 122, 122, 144, 147, 147, 179, 180, 239, 239, 253, 255, 255, 285, 285, 289, 289, 322, 387, 773, 773, 775, 776, 828, 855, 883, 888], "ζ = 1/2": [-78, -77, 50, 50, 61, 61, 76, 82, 88, 95, 129, 129, 143, 143, 148, 189, 189, 232, 232, 245, 253, 254, 286, 287, 290, 290, 320, 391, 773, 773, 775, 776, 828, 858, 884, 887]}}, "density_of_states": {"bin_width_cm-1": 50, "percent_of_modes": [5, 10, 15, 11, 10, 17, 4, 0, 0, 0, 0, 0, 0, 0, 0, 7, 7, 8], "percent_imaginary": 5.0}, "mean_frequency_cm-1": null, "zero_point_energy_meV_per_atom": null, "vibrational_entropy_J_per_K_mol_atoms": null, "isochoric_heat_capacity_J_per_K_mol_atoms": null}, "ground_state": {"method": "r²SCAN", "program": "our DFT code", "energy_above_hull_meV_per_atom": 104, "magnetic_order": "antiferromagnetic"}, "notes_on_the_results": {"notes": ["There are imaginary modes at 6 of the 6 wavevectors that were calculated. The lowest calculated mode is 79i cm⁻¹ at Γ. It has 57% of its kinetic energy on O and 40% on Sr, and moves the atoms mostly perpendicular to c. O moves furthest. So the crystal would distort at 0 K, unless zero-point motion prevents it. Heat can make such a structure stable, which harmonic phonons can't show.", "The optical frequencies at Γ are without the shift of the longitudinal modes, which takes none above the highest.", "The sums over the modes don't count as values, since they need every mode to be real. With every imaginary mode, which is 5.0% of all, taken as a real one of the same size, the sums over the zone give a mean frequency of 319 cm⁻¹, a zero-point energy of 59.2 meV per atom, and at 298 K an entropy of 27.7 and a heat capacity of 19.8 J/(K·mol of atoms). The lowest gap in the spectrum runs from 391 to 772 cm⁻¹.", "The forces are those of its calculated antiferromagnetic order at 0 K.", "The remaining notes are on the crystal's structure and ground state.", "Without a U, the gap in r²SCAN of a compound with moments on an open d shell can be several times too narrow.", "The ground state leaves out spin–orbit coupling, which is strong on Ru, and can change or remove the moments, and with them the order and any gap."]}, "run_times": {"this_property": ["Our DFT code, r²SCAN single point, 101 runs (spin-polarised): from 11 s (24 atoms, 64 k-points) to 68 s (48 atoms, 32 k-points) on 16 vCPUs (AMD EPYC), summing to 67 min.", "Our DFT code, PBEsol+U single point, 4 runs (24 atoms, spin-polarised): from 10 s (18 k-points, light settings) to 21 s (24 k-points) on 4 vCPUs (AMD EPYC), summing to 62 s.", "Our DFT code, PBEsol+U single point (24 atoms, 90 k-points, spin-polarised): 10 s on 16 vCPUs (AMD EPYC).", "Our DFT code, PBEsol+U search for the lowest filling of the orbitals, 2 runs (24 atoms, 8 k-points, spin-polarised, light settings): 8 s each on 4 vCPUs (AMD EPYC).", "Our DFT code, PBEsol+U relaxation (24 atoms, 24 k-points, spin-polarised, 6 steps): 15 s on 16 vCPUs (AMD EPYC).", "Our DFT code, PBEsol+U single point with band energies, 3 runs (24 atoms, 90 k-points, spin-polarised): from 16 s (bands at 24 k-points) to 40 s (bands at 74 k-points) on 16 vCPUs (AMD EPYC), summing to 82 s.", "Our DFT code, PBEsol+U DFPT permittivity and Born charges with their ground state (24 atoms, 60 k-points, further k-points of its own for the field's response, spin-polarised): 59 s on 16 vCPUs (AMD EPYC).", "phonopy, phonon spectrum and thermal properties from given force constants (12 atoms): 3 s on 4 vCPUs (AMD EPYC).", "phonopy, phonon density of states from given force constants (12 atoms): 2 s on 4 vCPUs (AMD EPYC).", "phonopy, phonon dispersion from given force constants (12 atoms): 1 s on 4 vCPUs (AMD EPYC).", "Together these used 19 vCPU-hours."]}}